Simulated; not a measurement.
{"formula": "Ir3AuZn4", "space_group": "I4/mmm", "property": "orbital make-up of the electronic states", "method": {"name": "r²SCAN, with Löwdin's projections of the states", "program": "our DFT code", "known_error": "In our tests on 61 crystals, our DFT code and VASP agreed within 0.05 eV on a centre and 1 point on a share nine times in ten, but another choice of orbitals often changes a share by 10 to 60% of itself, and typically moves a centre by 0.1 eV, or by 0.3 for an early metal's d and 0.7 for a metal's p."}, "notes": ["Our DFT code projects the states on free atoms' orbitals, made orthogonal by Löwdin's method, and our own script averages over energy, so counts and shares are approximate.", "A shell's centre is the mean energy of the middle 80% of its filled states, over all its element's atoms, and its marks are the means around their 10% and 90% points. Its count includes its share of the bonds, so a formally empty shell has one too.", "In our tests against measurement (in arXiv:1505.05245 and arXiv:2007.11150), r²SCAN put the d states of Zn and Cd 1.6 to 3.2 eV too high.", "Energies are from the Fermi level, and states are counted down to −12 eV, or −17 for Zn 3d. A shell may have gaps between its marks, so its centre is a mean and needn't be a level. Weight in a distant band can pull a mark far out, and the centre too.", "Densities of states are of both spins, and are converged to about 5%, except beside narrow peaks and in dips. Those at the Fermi level are averaged over about 0.1 eV, so beside a steep edge they take in its tail.", "The rest of the states lies in shells that aren't named, such as most elements' outer s, or in no orbital, as between the atoms. Most metals' empty p shells aren't projected on, so their neighbours' counts and shares take in part of that weight.", "These states are calculated without spin–orbit coupling, which would split Au 5d and Ir 5d."], "structure": {"cell": {"a": 4.289, "c": 12.113}, "sites": [["Ir", "2a", 0, 0, 0], ["Ir", "4e", 0, 0, 0.2469], ["Au", "2b", 0, 0, 0.5], ["Zn", "8g", 0, 0.5, 0.1294]], "relaxed_in": "r²SCAN", "starting_structure": "a calculated one from the Alexandria database"}, "values": {"filled_shells": {"Ir 5d": {"electrons_per_atom": 8.5, "centre_eV": -2.33, "lower_mark_eV": -5.6, "upper_mark_eV": -0.7}, "Au 5d": {"electrons_per_atom": 9.7, "centre_eV": -5.25, "lower_mark_eV": -7.4, "upper_mark_eV": -3.1}, "Zn 3d": {"electrons_per_atom": 10.0, "centre_eV": -7.11, "lower_mark_eV": -7.7, "upper_mark_eV": -5.9}}, "states_at_the_fermi_level_per_eV_per_atom": 0.35, "mean_states_per_eV_per_atom_in_ranges_from_the_fermi_level": {"−1.5 to 0 eV": 0.91, "−0.3 to 0 eV": 0.44, "0 to 0.3 eV": 0.25, "0 to 1.5 eV": 0.26}, "shares_at_the_fermi_level_percent": {"Ir 5d": 66, "Au 5d": 4, "Zn 3d": 2, "the rest": 27}, "states_at_the_fermi_level_per_eV_per_atom_of_its_element": {"Ir 5d": 0.62, "Au 5d": 0.12, "Zn 3d": 0.017}}, "ground_state": {"method": "r²SCAN", "program": "our DFT code", "energy_above_hull_meV_per_atom": 29, "magnetic_order": "none"}, "notes_on_the_results": {"notes": ["Within 1.5 eV of the Fermi level the density of states, per eV and atom and averaged over about 0.1 eV, is highest (1.26) at −0.90 eV. Within 1.5 eV of the Fermi level it is lowest (0.19) at +0.35 eV."]}, "run_times": {"this_property": ["Our DFT code, r²SCAN single point with density of states (8 atoms, 9×9×9 k-mesh, 16×16×16 k-mesh for the density of states): 11 s on 16 vCPUs (AMD EPYC)."]}}